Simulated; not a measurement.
{"formula": "Ni2Pd3O8", "space_group": "C2/m", "property": "orbital make-up of the electronic states", "method": {"name": "r²SCAN+U (U = 2.4 eV on Ni), with Löwdin's projections of the states", "program": "our DFT code", "known_error": "In our tests on eleven compounds of Cr to Ni, VASP's U, which acts on other orbitals than our DFT code's, gave the d states 1 to 9 points more of the valence edge, in one made the lowest empty state another band's, and moved the d states' centre up by up to 0.4 eV and the anion's p down by up to 0.6 in the five where those were compared, while another choice of orbitals often changes a share by 10 to 60% of itself."}, "notes": ["Our DFT code projects the states on free atoms' orbitals, made orthogonal by Löwdin's method, and our own script averages over energy, so counts and shares are approximate.", "A shell's centre is the mean energy of the middle 80% of its filled states, over all its element's atoms, and its marks are the means around their 10% and 90% points. Its count includes its share of the bonds, so a formally empty shell has one too.", "What a shell has below the lowest energy that is counted, as in the 2s bands of N, O and F, is left out, so its count can be short.", "Energies are from the valence-band top, and states are counted down to −12 eV. A shell may have gaps between its marks, so its centre is a mean and needn't be a level. Weight in a distant band can pull a mark far out, and the centre too.", "The U lowers the filled states of the shell that it acts on and raises the empty ones, so these figures depend on its size.", "The shares of the highest filled and the lowest empty state are means over any states that are degenerate with them. Those within 0.3 eV can differ, since a flatter band nearby can outweigh that state.", "The rest of the states lies in shells that aren't named, such as most elements' outer s, or in no orbital, as between the atoms. Most metals' empty p shells aren't projected on, so their neighbours' counts and shares take in part of that weight.", "The remaining notes are on the crystal's structure and ground state.", "In our tests on oxides of divalent Mn or Ni, the gap in r²SCAN with a U was mostly too narrow, by up to 1.8 eV.", "r²SCAN+U can choose the wrong magnetic order, or give one to a crystal that really has none."], "values": {"filled_shells": {"Ni 3d": {"electrons_per_atom": 8.2, "centre_eV": -3.27, "lower_mark_eV": -5.9, "upper_mark_eV": -1.4}, "Pd 4d": {"electrons_per_atom": 7.9, "centre_eV": -4.04, "lower_mark_eV": -6.7, "upper_mark_eV": -1.1}, "O 2p": {"electrons_per_atom": 4.9, "centre_eV": -3.63, "lower_mark_eV": -6.6, "upper_mark_eV": -0.9}}, "shares_within_0.3_eV_of_the_valence_band_top_percent": {"O 2p": 64, "Pd 4d": 25, "Ni 3d": 8, "the rest": 3}, "shares_within_0.3_eV_of_the_conduction_band_bottom_percent": {"Pd 4d": 44, "O 2p": 41, "Ni 3d": 4, "the rest": 12}, "shares_of_the_highest_filled_state_percent": {"O 2p": 62, "Pd 4d": 28, "Ni 3d": 6, "the rest": 4}, "shares_of_the_lowest_empty_state_percent": {"Pd 4d": 45, "O 2p": 39, "Ni 3d": 2, "the rest": 14}}, "structure": {"cell": {"a": 9.408, "b": 5.925, "c": 5.149, "beta": 97.36}, "sites": [["Ni", "4i", 0.2945, 0, 0.9416], ["Pd", "2a", 0, 0, 0], ["Pd", "4h", 0, 0.2526, 0.5], ["O", "4i", 0.1095, 0, 0.3547], ["O", "4i", 0.3865, 0, 0.6247], ["O", "8j", 0.1249, 0.2317, 0.8515]], "relaxed_in": "r²SCAN+U (U = 2.4 eV on Ni)", "starting_structure": "a calculated one from the Alexandria database"}, "ground_state": {"method": "r²SCAN+U", "program": "our DFT code", "energy_above_hull_meV_per_atom": 35, "magnetic_order": "antiferromagnetic"}, "run_times": {"this_property": ["Our DFT code, r²SCAN+U single point with density of states (13 atoms, 5×5×5 k-mesh, 11×11×11 k-mesh for the density of states, spin-polarised): 87 s on 16 vCPUs (AMD EPYC)."]}}